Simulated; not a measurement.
{"series": "Loss of Cl from MCl3 as a radical, in the gas", "what_changes": "the central atom, M", "about": "These values are gathered from the members' own records, and the series may have further members that aren't given here. A pair of members is compared in the methods that have both. The methods disagree on it if two put it in opposite orders, each by more than any stated margin, and it's otherwise too close to tell if one is within that margin. Signs are counted likewise. A percentage is null where the mean size is within the margin. Agreement between methods doesn't show that they're right.", "quantities": [{"quantity": "the reaction's enthalpy at 298 K, in kJ/mol", "methods_and_checks": [{"for": ["ScCl3", "YCl3", "LaCl3", "LuCl3", "TiCl3", "ZrCl3", "HfCl3", "NbCl3", "TaCl3", "CrCl3", "MoCl3", "WCl3", "MnCl3", "ReCl3", "FeCl3", "RuCl3", "CoCl3", "RhCl3", "IrCl3", "PtCl3"], "about": "Single points, in Gaussian bases, on PBE0-D3(BJ) structures, with shared vibrational and spin–orbit terms. CCSD(T) is in a triple-zeta basis, with MP2's correction to quadruple zeta. A member may never have been made. The check that follows covers only the members that are marked as within it. On 30 measured transition metals' bond enthalpies (nearly all to F, Cl or methyl, and none of them to Zr or Hf), ωB97M-V is off by a mean of 18 kJ/mol (4.8%), and passes the marks that were set beforehand."}, {"for": ["BCl3", "AlCl3", "InCl3", "SiCl3", "GeCl3", "SnCl3", "PbCl3", "NCl3", "PCl3", "AsCl3", "BiCl3"], "about": "Single points, in Gaussian bases, on PBE0-D3(BJ) structures, with shared vibrational and spin–orbit terms. CCSD(T) is in a triple-zeta basis, with MP2's correction to quadruple zeta. A member may never have been made. The check that follows covers only the members that are marked as within it. On 36 measured main-group bond enthalpies (nearly all to H, halogens or alkyls, and none of them to Ga or In), ωB97M-V is off by a mean of 10 kJ/mol (3.1%), and passes the marks that were set beforehand."}], "members": [{"member": "ScCl3", "ωB97M-V": 490.5, "PBE0-D3(BJ)": 492.3, "r²SCAN-D4": 503.3, "ωB97M(2)": 494.6, "CCSD(T)": 499.2}, {"member": "YCl3", "ωB97M-V": 520.6, "PBE0-D3(BJ)": 509.0, "r²SCAN-D4": 516.1, "ωB97M(2)": 507.1, "CCSD(T)": 510.8}, {"member": "LaCl3", "ωB97M-V": 527.1, "PBE0-D3(BJ)": 512.7, "r²SCAN-D4": 517.0, "ωB97M(2)": 512.9, "CCSD(T)": 507.9}, {"member": "LuCl3", "ωB97M-V": 509.4, "PBE0-D3(BJ)": 497.0, "r²SCAN-D4": 508.3, "ωB97M(2)": 491.7, "CCSD(T)": 496.9}, {"member": "TiCl3", "note": "It's within the check.", "ωB97M-V": 426.6, "PBE0-D3(BJ)": 433.9, "r²SCAN-D4": 455.6, "ωB97M(2)": 433.6, "CCSD(T)": 437.7}, {"member": "ZrCl3", "note": "In ωB97M-V the broken-symmetry singlet (a mixture of spins, with ⟨S²⟩ = 0.86 in ωB97M-V) of ZrCl2 is only 9 kJ/mol higher, which is too little to be sure of its spin.", "ωB97M-V": 513.1, "PBE0-D3(BJ)": 507.2, "r²SCAN-D4": 513.8, "ωB97M(2)": 511.5, "CCSD(T)": 510.2}, {"member": "HfCl3", "note": "In ωB97M-V, HfCl2 is a mixture of spins (⟨S²⟩ is 0.19, against 0.00 for a pure singlet), and its energy isn't corrected for that.", "ωB97M-V": 490.7, "PBE0-D3(BJ)": 507.9, "r²SCAN-D4": 524.2, "ωB97M(2)": 498.9, "CCSD(T)": 487.8}, {"member": "NbCl3", "ωB97M-V": 420.3, "PBE0-D3(BJ)": 418.0, "r²SCAN-D4": 426.9, "ωB97M(2)": 414.3, "CCSD(T)": 408.9}, {"member": "TaCl3", "note": "It's within the check. In ωB97M-V, TaCl3 is a mixture of spins (⟨S²⟩ is 0.44, against 0.00 for a pure singlet), and its energy isn't corrected for that. The methods disagree on the spin of TaCl3: the triplet is lower in PBE0-D3(BJ). Every value is for the singlet. In ωB97M-V the broken-symmetry doublet (a mixture of spins, with ⟨S²⟩ = 1.12 in ωB97M-V) of TaCl2 is only 1 kJ/mol higher, which is too little to be sure of its spin.", "ωB97M-V": 473.0, "PBE0-D3(BJ)": 454.4, "r²SCAN-D4": 469.9, "ωB97M(2)": 462.6, "CCSD(T)": 462.2}, {"member": "CrCl3", "note": "It's within the check. CCSD(T) is unsure for CrCl3, whose T1 diagnostic is 0.054.", "ωB97M-V": 275.2, "PBE0-D3(BJ)": 288.3, "r²SCAN-D4": 319.5, "ωB97M(2)": 294.4, "CCSD(T)": 281.4}, {"member": "MoCl3", "note": "It's within the check.", "ωB97M-V": 383.2, "PBE0-D3(BJ)": 385.0, "r²SCAN-D4": 393.8, "ωB97M(2)": 386.7, "CCSD(T)": 378.0}, {"member": "WCl3", "note": "It's within the check. In ωB97M-V the triplet of WCl2 is only 7 kJ/mol higher, which is too little to be sure of its spin.", "ωB97M-V": 429.6, "PBE0-D3(BJ)": 428.2, "r²SCAN-D4": 435.8, "ωB97M(2)": 429.0, "CCSD(T)": 420.5}, {"member": "MnCl3", "note": "It's within the check. CCSD(T) is unsure for MnCl3, whose T1 diagnostic is 0.046.", "ωB97M-V": 159.8, "PBE0-D3(BJ)": 172.3, "r²SCAN-D4": 219.5, "ωB97M(2)": 171.8, "CCSD(T)": 152.4}, {"member": "ReCl3", "note": "It's within the check. In ωB97M-V the triplet of ReCl3 is only 16 kJ/mol higher, which is too little to be sure of its spin.", "ωB97M-V": 316.8, "PBE0-D3(BJ)": 318.1, "r²SCAN-D4": 333.4, "ωB97M(2)": 315.7, "CCSD(T)": 300.3}, {"member": "FeCl3", "note": "It's within the check. ωB97M-V's reaction energy is 29 kJ/mol below CCSD(T)'s 247 (both electronic), so the main value is unsure. CCSD(T) is unsure for FeCl3, whose T1 diagnostic is 0.046.", "ωB97M-V": 210.0, "PBE0-D3(BJ)": 232.8, "r²SCAN-D4": 285.4, "ωB97M(2)": 226.5, "CCSD(T)": 239.4}, {"member": "RuCl3", "note": "RuCl2 has a degenerate ground state, whose spin–orbit lowering (about 12 kJ/mol to first order) is treated only roughly, and may be missed in part or wholly. Every method shares that error. The DFT code warned of RuCl3 in CCSD(T) (reference not lowest), so that method's value is less sure.", "ωB97M-V": 228.7, "PBE0-D3(BJ)": 242.4, "r²SCAN-D4": 276.1, "ωB97M(2)": 240.1, "CCSD(T)": 227.9}, {"member": "CoCl3", "note": "It's within the check. CCSD(T) is unsure for CoCl3, whose T1 diagnostic is 0.059.", "ωB97M-V": 156.4, "PBE0-D3(BJ)": 187.7, "r²SCAN-D4": 244.1, "ωB97M(2)": 188.1, "CCSD(T)": 181.1}, {"member": "RhCl3", "note": "The methods disagree on the spin of RhCl3: the triplet is lower in PBE0-D3(BJ) and r²SCAN-D4. Every value is for the singlet. The DFT code warned of RhCl2 in CCSD(T) (reference not lowest), so that method's value is less sure.", "ωB97M-V": 190.3, "PBE0-D3(BJ)": 199.5, "r²SCAN-D4": 231.6, "ωB97M(2)": 212.4, "CCSD(T)": 201.4}, {"member": "IrCl3", "note": "IrCl2 has a degenerate ground state, whose spin–orbit lowering (about 44 kJ/mol to first order) is treated only roughly, and may be missed in part or wholly. Every method shares that error. The DFT code warned of IrCl3 in CCSD(T) (reference not lowest), so that method's value is less sure.", "ωB97M-V": 228.4, "PBE0-D3(BJ)": 249.5, "r²SCAN-D4": 264.8, "ωB97M(2)": 246.0, "CCSD(T)": 230.5}, {"member": "PtCl3", "note": "PtCl2 has a degenerate ground state, whose spin–orbit lowering (about 8 kJ/mol to first order) is treated only roughly, and may be missed in part or wholly. Every method shares that error. The DFT code warned of PtCl2 in CCSD(T) (reference not lowest), so that method's value is less sure.", "ωB97M-V": 176.5, "PBE0-D3(BJ)": 189.5, "r²SCAN-D4": 197.8, "ωB97M(2)": 182.7, "CCSD(T)": 173.0}, {"member": "BCl3", "ωB97M-V": 503.8, "PBE0-D3(BJ)": 488.6, "r²SCAN-D4": 481.4, "ωB97M(2)": 497.6, "CCSD(T)": 488.1}, {"member": "AlCl3", "ωB97M-V": 487.8, "PBE0-D3(BJ)": 468.3, "r²SCAN-D4": 473.1, "ωB97M(2)": 479.1, "CCSD(T)": 479.2}, {"member": "InCl3", "ωB97M-V": 361.9, "PBE0-D3(BJ)": 352.0, "r²SCAN-D4": 352.8, "ωB97M(2)": 360.0, "CCSD(T)": 353.5}, {"member": "SiCl3", "note": "It's within the check.", "ωB97M-V": 265.4, "PBE0-D3(BJ)": 293.0, "r²SCAN-D4": 307.1, "ωB97M(2)": 267.9, "CCSD(T)": 267.5}, {"member": "GeCl3", "note": "It's within the check.", "ωB97M-V": 186.0, "PBE0-D3(BJ)": 199.4, "r²SCAN-D4": 208.6, "ωB97M(2)": 184.7, "CCSD(T)": 174.3}, {"member": "SnCl3", "note": "It's within the check.", "ωB97M-V": 183.2, "PBE0-D3(BJ)": 189.4, "r²SCAN-D4": 199.4, "ωB97M(2)": 176.7, "CCSD(T)": 165.5}, {"member": "PbCl3", "note": "It's within the check.", "ωB97M-V": 105.1, "PBE0-D3(BJ)": 116.3, "r²SCAN-D4": 126.7, "ωB97M(2)": 97.7, "CCSD(T)": 90.3}, {"member": "NCl3", "ωB97M-V": 146.8, "PBE0-D3(BJ)": 135.3, "r²SCAN-D4": 129.8, "ωB97M(2)": 146.4, "CCSD(T)": 143.5}, {"member": "PCl3", "note": "It's within the check. ωB97M-V is 9% from this reaction's measured enthalpy, which is 356 kJ/mol by the data of Luo, Bond Dissociation Energies, CRC Handbook of Chemistry and Physics (2010), Tables 2 to 4. Either may be at fault.", "ωB97M-V": 324.3, "PBE0-D3(BJ)": 316.3, "r²SCAN-D4": 315.9, "ωB97M(2)": 319.1, "CCSD(T)": 310.7}, {"member": "AsCl3", "note": "It's within the check.", "ωB97M-V": 305.9, "PBE0-D3(BJ)": 308.0, "r²SCAN-D4": 309.4, "ωB97M(2)": 307.1, "CCSD(T)": 297.3}, {"member": "BiCl3", "ωB97M-V": 295.3, "PBE0-D3(BJ)": 300.4, "r²SCAN-D4": 304.6, "ωB97M(2)": 296.7, "CCSD(T)": 291.1}], "agreement": {"margin": 4.0, "all methods": {"on_each_member's_sign": {"agree": 31, "disagree": 0}, "on_each_pair's_order": {"agree": 424, "disagree": 24, "too_close_to_tell": 17}}, "PBE0-D3(BJ) against ωB97M-V": {"on_each_member's_sign": {"agree": 31, "disagree": 0}, "on_each_pair's_order": {"agree": 444, "disagree": 3, "too_close_to_tell": 18}, "mean_difference": 3.26, "mean_absolute_difference_as_percent_of_the_mean_size": 3.5, "mean_absolute_difference_in_changes_between_members_as_percent_of_their_mean_size": 9.9}, "r²SCAN-D4 against ωB97M-V": {"on_each_member's_sign": {"agree": 31, "disagree": 0}, "on_each_pair's_order": {"agree": 430, "disagree": 18, "too_close_to_tell": 17}, "mean_difference": 17.9, "mean_absolute_difference_as_percent_of_the_mean_size": 7.1, "mean_absolute_difference_in_changes_between_members_as_percent_of_their_mean_size": 18.9}, "ωB97M(2) against ωB97M-V": {"on_each_member's_sign": {"agree": 31, "disagree": 0}, "on_each_pair's_order": {"agree": 443, "disagree": 6, "too_close_to_tell": 16}, "mean_difference": 2.0, "mean_absolute_difference_as_percent_of_the_mean_size": 2.6, "mean_absolute_difference_in_changes_between_members_as_percent_of_their_mean_size": 8.0}, "CCSD(T) against ωB97M-V": {"on_each_member's_sign": {"agree": 31, "disagree": 0}, "on_each_pair's_order": {"agree": 443, "disagree": 7, "too_close_to_tell": 15}, "mean_difference": -3.97, "mean_absolute_difference_as_percent_of_the_mean_size": 3.1, "mean_absolute_difference_in_changes_between_members_as_percent_of_their_mean_size": 7.8}}}, {"quantity": "the length of the bond that breaks, in Å", "methods_and_checks": ["Relaxed in PBE0-D3(BJ), in the DFT code. On 33 measured gas-phase bond lengths, PBE0-D3(BJ) is off by a mean of 0.009 Å (0.5%), and passes the marks that were set beforehand."], "members": [{"member": "ScCl3", "PBE0-D3(BJ)": 2.269}, {"member": "YCl3", "PBE0-D3(BJ)": 2.431}, {"member": "LaCl3", "PBE0-D3(BJ)": 2.573}, {"member": "LuCl3", "PBE0-D3(BJ)": 2.39}, {"member": "TiCl3", "PBE0-D3(BJ)": 2.19}, {"member": "ZrCl3", "PBE0-D3(BJ)": 2.327}, {"member": "HfCl3", "PBE0-D3(BJ)": 2.307}, {"member": "NbCl3", "PBE0-D3(BJ)": 2.283}, {"member": "TaCl3", "PBE0-D3(BJ)": 2.247}, {"member": "CrCl3", "PBE0-D3(BJ)": 2.12}, {"member": "MoCl3", "PBE0-D3(BJ)": 2.239}, {"member": "WCl3", "PBE0-D3(BJ)": 2.238}, {"member": "MnCl3", "PBE0-D3(BJ)": 2.136}, {"member": "ReCl3", "PBE0-D3(BJ)": 2.242}, {"member": "FeCl3", "PBE0-D3(BJ)": 2.123}, {"member": "RuCl3", "PBE0-D3(BJ)": 2.204}, {"member": "CoCl3", "PBE0-D3(BJ)": 2.083}, {"member": "RhCl3", "PBE0-D3(BJ)": 2.152}, {"member": "IrCl3", "PBE0-D3(BJ)": 2.174}, {"member": "PtCl3", "PBE0-D3(BJ)": 2.189}, {"member": "BCl3", "PBE0-D3(BJ)": 1.737}, {"member": "AlCl3", "PBE0-D3(BJ)": 2.068}, {"member": "InCl3", "PBE0-D3(BJ)": 2.295}, {"member": "SiCl3", "PBE0-D3(BJ)": 2.043}, {"member": "GeCl3", "PBE0-D3(BJ)": 2.149}, {"member": "SnCl3", "PBE0-D3(BJ)": 2.332}, {"member": "PbCl3", "PBE0-D3(BJ)": 2.444}, {"member": "NCl3", "PBE0-D3(BJ)": 1.745}, {"member": "PCl3", "PBE0-D3(BJ)": 2.048}, {"member": "AsCl3", "PBE0-D3(BJ)": 2.168}, {"member": "BiCl3", "PBE0-D3(BJ)": 2.423}]}]}